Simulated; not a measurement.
{"formula": "Cs2NpPu2Se6", "space_group": "C2/m", "property": "refractive index and optical absorption", "method": {"name": "r²SCAN+rVV10 by independent particles, moved to HSE06's gap, without excitons, local fields, phonons or spin–orbit coupling", "program": "dft", "known_error": "We have no test on magnets, and in our tests on 54 other crystals with direct gaps over 1.2 eV, it missed the refractive index measured below the gap by 3% on average."}, "notes": ["Spin–orbit coupling, which is left out, splits a partly filled f shell, and may change the gap and this spectrum markedly.", "The onsets share the error of HSE06's gap. We have no test on such magnets, and in our tests on four magnetic dioxides of actinides HSE06 missed the measured gap by 0.3 eV on average.", "The remaining notes are on the crystal's structure and ground state.", "A partly filled 5f shell has several states in r²SCAN, and a calculation can end in one that is up to 0.1 eV per atom above the lowest, with another gap and another ranking of the magnetic orders.", "The ground state's moments on neptunium and plutonium are the spins alone, without the orbital moments that spin–orbit coupling brings. The real moments on neptunium and plutonium, and their order, may be quite different, or they may vanish.", "r²SCAN puts the filled 5f levels of neptunium and plutonium too high and the empty ones too low, so the real gap may be much wider than r²SCAN's.", "r²SCAN+rVV10 can choose the wrong magnetic order, or give one to a crystal that really has none."], "caution": "The crystal's structure or ground state is in some doubt; see the notes after the results.", "values": {"refractive_index_at_long_wavelengths": 2.33, "electronic_permittivity": 5.47, "refractive_index_at_589_nm": 3.17, "refractive_index_at_589_nm_by_polarisation": {"nearly perpendicular to the ab plane": 2.19, "at 4° from a": 3.6, "along b": 3.72}, "birefringence_at_long_wavelengths": 0.374, "birefringence_at_589_nm": 1.529, "abbe_number": null, "onset_of_direct_absorption_at_1_per_μm_eV": 1.88, "onset_above_band_gap_eV": 0.12, "onset_of_direct_absorption_at_10_per_μm_eV": 2.12, "direct_absorption_at_589_nm_per_μm": 7.3, "efficiency_of_an_ideal_solar_cell_0.5_μm_thick_by_direct_absorption_percent": 22.9}, "structure": {"cell": {"a": 7.389, "b": 12.668, "c": 8.783, "beta": 106.47}, "sites": [["Cs", "4g", 0, 0.1691, 0], ["Np", "2c", 0, 0, 0.5], ["Pu", "4h", 0, 0.3334, 0.5], ["Se", "4i", 0.262, 0, 0.3173], ["Se", "8j", 0.2253, 0.1629, 0.6838]], "relaxed_in": "r²SCAN+rVV10", "starting_structure": "a calculated one from the Alexandria database"}, "ground_state": {"method": "r²SCAN+rVV10", "program": "dft", "energy_above_hull_meV_per_atom": 1, "magnetic_order": "ferromagnetic", "kind_of_order_is_decided_in_this_method": false}, "notes_on_the_results": {"notes": ["Every transition is moved up by 1.29 eV, which makes the least direct gap 1.88 eV, as in HSE06. The band gap in HSE06 is 1.76 eV, and without phonons nothing is absorbed between the two.", "The transition across r²SCAN+rVV10's least direct gap, at Γ, is weak: its Kane energy 2|p|²/m is 0.01 eV, as a mean over polarisations. No transition at that point up to 3.0 eV higher has a mean Kane energy of 1 eV.", "Some polarisation reaches 1 per μm at 1.88 eV, and at 2.39 eV all of them do, a spread of 0.51 eV. The first polarisation lies at 4° from a and the last perpendicular to the ab plane, 85° apart.", "Up to 9 eV, the mean ε₂, smoothed by 0.1 eV, has peaks of 4.2 at 2.2 eV, 5.1 at 6.0 eV and 6.5 at 8.3 eV.", "Light of 589 nm lies above the direct gap, so the index there is the real part of a complex one, which we haven't tested and which can change fast with the wavelength. The mean index doesn't rise from 656 nm to 486, where it is 2.78 and 2.29, so it has no Abbe number.", "The mean indices, the absorption, its onsets and the efficiency are from n and k averaged over the three principal polarisations, whose permittivities are the eigenvalues of the complex tensor. The electronic permittivity is the mean of those eigenvalues in the static limit, and so needn't be the mean index squared. At 589 nm the three polarisations have indices of 2.19, 3.60 and 3.72, and coefficients 4πk/λ of 0.53, 11 and 11 per μm. The onsets that are given for single polarisations are for linear ones, which needn't be these. Where the polarisations differ much, a real film or powder can be far from their mean, depending on its grains' size and orientation.", "Sunlight (AM1.5G) offers 20.7 mA/cm² above the band gap of 1.76 eV, of which a film 500 nm thick on a mirror, with no reflection at its front, absorbs 17.1 by direct transitions. With only the radiative loss of a perfect absorber with that gap, a film's efficiency would be 22.9%. That is as uncertain as the absorption near the edge.", "The shift exceeds the gap that it corrects, so the strength of the absorption near the edge is uncertain. Where that absorption is strong, the index is uncertain too, even at long wavelengths. A first run for the spectrum, which isn't listed, settled in another electronic state. It was repeated from the ground state's saved density, and its time includes finding that density again. That density is from an SCF without the optical output, with a smearing of 0.05 eV, starting moments of up to 4.79 μB (the ground state's reach 4.79) and the setting mixing: {negative_modes: turned}. The listed iterations are the optical run's alone. In a magnet one shift for all transitions is crude, and those within an ion's own shell, which colour many such crystals, are missing. With Np and Pu, spin–orbit coupling could lower the edge by anything from almost nothing to about 1.2 eV, and no value from this spectrum is corrected for that. If p, d or f levels of Np and Pu form a band edge, spin–orbit coupling mixes them, which can brighten a weak or forbidden transition, though not one that parity forbids, and can shrink the spread between polarisations. r²SCAN+rVV10 misplaces the f levels of Np and Pu, so the transitions from or to them are unreliable.", "The remaining notes are on the crystal's structure and ground state.", "The magnetic order is undecided, since the states that were compared may fill their orbitals differently."]}, "run_times": {"this_property": ["HSE06 single point with band energies, with its SCF unconverged, 2 runs (11 atoms, 3×3×3 k-mesh, bands at 5 k-points, spin-polarised): 2.5 to 6.8 min each on 16 vCPUs (Intel Xeon).", "PBEsol+U single point, 2 runs (11 atoms, 8 k-points, spin-polarised): 22 s to 4.7 min each on 4 vCPUs (Intel Xeon).", "PBEsol+U search for the lowest filling of the orbitals (11 atoms, 8 k-points, spin-polarised, light settings): 6.3 min on 4 vCPUs (Intel Xeon).", "HSE06 single point with band energies (11 atoms, 3×3×3 k-mesh, bands at 5 k-points, spin-polarised): 13 min on 16 vCPUs (Intel Xeon).", "r²SCAN+rVV10 single point with independent-particle optics, 2 runs (11 atoms, 100 k-points, spin-polarised): 9.0 min (1 k-point for the optics, 55 empty bands) and 17 min (104 empty bands, k·p interpolation between the k-points) on 16 vCPUs (Intel Xeon).", "Together these used 13 vCPU-hours."]}}